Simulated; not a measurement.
{"title": "A matched pair for the selective deposition of HfO₂: HfCl₄, with butanal as the inhibitor, on Co(0001) and on SiO₂", "precursor": "HfCl₄ [hafnium tetrachloride]", "inhibitor": "butanal", "co-reactant": "H₂O [water]", "series": ["Selective deposition: HfCl₄ [hafnium tetrachloride], after butanal, on two surfaces. The first is each member in turn, and the second is amorphous SiO₂ with 4.1 OH per nm²", "Selective deposition: HfCl₄ [hafnium tetrachloride], after each inhibitor, on two surfaces. The first is bare Co(0001), and the second is amorphous SiO₂ with 4.1 OH per nm²"], "method": "Plane-wave PAW DFT, on periodic slabs. Learned potentials quenched any glass and proposed the poses and paths, and r²SCAN+rVV10 refined the lowest, so it gives the structures, bond lengths and charges. The other functionals' energies are single points on those structures, with hybrids only where the slab has a gap. A lower pose or path may exist, and only a few sorts of first reaction were searched. On a layer those were up to three sorts at what is left of the surface, and one attack on the inhibitor.", "known_errors": "Such calculations failed our test of whether they predict a measured selectivity. A kinetic rule, which we fixed beforehand, turned their energies into a call of growth on one surface, on the other, or with no selectivity. It was right for 22 of 50 published cases (44%), where always saying “no selectivity” is right for 25. Of the 25 selective cases it got 6 and had 3 backwards, and it called 9 of the other 25 selective. Where all the functionals agreed it was right for 19 of 38. On 24 further cases it got 11, as does that same guess. This tests the slabs, the energies and that rule together, and says nothing of any one energy's accuracy. The simpler comparisons of rates that are given here weren't tested themselves, and neither they nor the methods' agreement should be read as a forecast of whether or where a film grows. Each surface is one small, ideal patch, which is taken to stay as it is. A rate is that of the most reactive site that was found, however scarce, so a face with few such sites can seem as reactive as one with many. Steps, grain boundaries, dirt, later reactions, the precursor's decomposition in the gas and the growth of nuclei are left out, so a ratio of first steps' rates isn't a film's selectivity. This method's transition states missed our check against measurements: r²SCAN+rVV10 put 18 of 19, mostly of small molecules on silicon and metals, lower against the gas than experiments do, and was off by 0.38 eV on average (76% of their mean size, or 3.7 decades in a rate at 250 °C), and rev-vdW-DF2 by 0.30 eV (59%). A second check judged r²SCAN+rVV10's mean errors by pass marks that we fixed beforehand. Its measurements are mostly of small molecules, and its desorptions mostly of weakly bound ones, near 200 K. The 55 free-energy barriers to desorption from metals were 22% off, mostly too high, which passes, but is no better than guessing one value for all (rev-vdW-DF2 was 30% off, mostly too low, and misses). Without Au and Ag r²SCAN+rVV10's error is 32%, which would miss. The 31 on bare oxides and graphite were 18% off, which passes (rev-vdW-DF2 was 29% off, and misses). The 20 prefactors of desorption were 1.5 decades off, mostly too high, which only just passes, but is no better than guessing one value for all. The 16 free-energy barriers to a first reaction on metals were 26% off, mostly too low, which misses (rev-vdW-DF2 was 26% off, mostly too low, and misses). The 14 free-energy barriers to a layer's decomposition on metals were 51% off, mostly too high, which misses, and is no better than guessing one value for all (rev-vdW-DF2 was 50% off, and misses). The worst was four times too high, in a perfect layer that left its fragments no free site, and 3 more layers gave no value. The 10 chances that a precursor reacts at a collision were 4.2 decades off, too high in 8, which misses, and is no better than guessing one value for all (rev-vdW-DF2 was 4.0 decades off, too high in 8, and misses). About half of those references are our estimates from the dose that saturates a face, whereas the calculation is for its best site. The 12 chances that H₂ or CH₄ reacts at a collision with a metal were 1.6 decades off, too high in 12, which passes (rev-vdW-DF2 was 1.0 decades off, too high in 10, and passes). The 43 full layers' densities were 27% off, which misses. On metals the outcome was right for 42 of 43 molecules that react on heating, and 18 of 27 that leave whole, which misses. Another 5 of its slowest cases hadn't ended. No rate was checked for a precursor of Mo, Ru or Hf, on a native oxide, or for any precursor on a layer. The SiO₂ slab isn't in its lowest form. The values here count from the slab as it was prepared, unless they say otherwise.", "definitions": "Energies are electronic ones, in eV, with no zero-point term. A binding energy, a top and a reaction energy count from the surface and the molecule apart, and are negative where they lie lower. A reaction's top is its highest saddle, or what stands in for one, and its products may lie higher still. Its barrier is that top above the whole molecule's bound state, as it's given. No barrier was searched between that state and the gas or a path's start, so the desorption barrier is taken as the binding's size. A reaction's values are those of the site where its path was followed, and its product may lie lower at another. A table of the fastest reaction's rates takes each method's own fastest at each temperature. But on a layer each reaction's way in from the gas was followed too, and gives the top where it's the harder step. A layer's loss counts from the intact layer, with any co-reactant apart. It's that of one of the better-held molecules, so a weaker one may go sooner, and the last ones later. A method that has no value for it is given r²SCAN+rVV10's in the fates. Those and the uptakes are a freshly dosed layer's, before any co-reactant. A star marks what is bound to the surface, and ·H a molecule or ligand that has taken up a hydrogen.", "rates": {"about": "Rates are by transition-state theory, from each named method's energies on r²SCAN+rVV10's structures, with a value for each temperature. The spread is the range of the methods' logarithms. rev-vdW-DF2 and optB88-vdW are close kin, so their agreement shows little. Gases are ideal, with their translation, rigid rotation, symmetry number and spin. Calculated vibrations are r²SCAN+rVV10's harmonic ones, of the whole molecule and of the surface's light atoms that it engages. A small imaginary one counts as real, and any under 50 cm⁻¹ is raised to that. Estimated vibrations come from a rule of ours, which turns a gas's rigid motions into soft vibrations and is fitted to calculated ones, so their prefactors are only typical ones. On 919 calculated states, most of them outside that fit, it misses the free energy's thermal part by 12% on average (about 13-fold in a rate at 280 °C), and by far more with bulky ligands, so it's shifted to match a like calculated state where there is one. Every site is taken to cover 0.2 nm², to match the calculated one, to ignore its neighbours and to trap each molecule that strikes it while it's empty. Desorption follows from that by detailed balance. “At once” marks a constant over kT/h, about 10¹³ s⁻¹, where this theory fails and no spread is given. A reaction's rate is how fast an unreacted site is converted for good, if that were its only reaction. A product can fall back until its by-product leaves, or until a further step uses it up, which is assumed to take a second. Only the time that a site spends unreacted is counted, so a rate can exceed that step's. A layer's group that leaves as a molecule counts as lost only once it's in the gas. An H atom that splits off an arriving molecule on a metal is assumed not to return. The rate includes the wait for a molecule, so it can't exceed the collisions, and methods that all reach that limit may still differ on the barrier. Tunnelling, other conformers and a weakly bound molecule's free gliding are left out, so the spread isn't the whole error. These are single steps on an ideal face, and not rates of growth.", "celsius": [150, 250, 350], "pressures_Pa": {"precursor": 10, "inhibitor": 100, "co-reactant": 100}}, "surfaces": {"Co(0001)": {"is": "bare Co(0001)", "work_function_eV": {"r²SCAN+rVV10": 5.11}}, "SiO₂": {"is": "amorphous SiO₂ with 4.1 OH per nm²", "note": "This is one patch of 1.5 nm² of one glass, whose sites differ from each other and from other patches'. It has strained small rings, and hollows about 5 Å deep.", "slab's_band_edges_from_the_vacuum_eV": {"r²SCAN+rVV10": {"highest_filled": -8.15, "lowest_empty": -1.93}, "HSE06-D3(BJ)": {"highest_filled": -9.09, "lowest_empty": -1.75}}}}, "precursor_on_the_clean_surfaces": {"Co(0001)": {"cell": "0.84 nm², 64 atoms before the gas, 3×3 k-points and 510 eV", "whole_molecule": {"held_by": "7 bonds between its Hf and the face's Co and 6 bonds between its Cl and the face's Co", "shortest_distances_Å": {"its Hf to the face's Co": 2.31, "its Cl to the face's Co": 2.52}, "its_most_stretched_bond": "Hf–Cl, by 11%", "bader_charge_of_the_bound_molecule_e": -0.55, "binding_energy_eV": {"r²SCAN+rVV10": -2.2, "rev-vdW-DF2": -1.86, "optB88-vdW": -1.86, "spread": "0.34 eV (15%)"}, "vibrations": "calculated", "desorption": {"log10_prefactor_per_second_at_250_C": 16.7, "log10_rate_constant_per_second": {"r²SCAN+rVV10": [-8.2, -3.4, -0.2], "rev-vdW-DF2": [-4.2, -0.2, 2.5], "optB88-vdW": [-4.2, -0.1, 2.5], "spread": [4.0, 3.3, 2.7]}}}, "fastest_reaction_by_r²SCAN+rVV10_at_250_C": {"equation": "HfCl₄ → HfCl₃* + Cl*", "doubts": ["Some of these results are doubtful; see the notes after them."], "sort": "scission of its Hf–Cl bond", "lengths_at_its_top_Å": {"Hf–Cl, parting": 2.64}, "bader_charge_of_the_gas's_atoms_at_its_end_e": -0.39, "reaction_energy_eV": {"r²SCAN+rVV10": -2.23, "rev-vdW-DF2": -1.85, "optB88-vdW": -1.87, "spread": "0.38 eV (17%)"}, "vibrations": "calculated", "log10_prefactor_per_second_at_250_C": 12.3, "notes_on_the_results": {"doubts": ["By r²SCAN+rVV10 at 250 °C its product mostly falls back, so its rate rests on the assumed further step, and would be higher if that is quicker, as when its parts move apart on the metal or one of them desorbs."]}}}, "SiO₂": {"cell": "1.45 nm², 101 atoms before the gas, 1×1 k-points and 540 eV", "whole_molecule": {"held_by": "2 bonds between its Hf and the face's O and 2 hydrogen bonds between its Cl and the face's H", "shortest_distances_Å": {"its Hf to the face's O": 2.32, "its Cl to the face's H": 2.36}, "its_most_stretched_bond": "Hf–Cl, by 6%", "bader_charge_of_the_bound_molecule_e": -0.04, "binding_energy_eV": {"r²SCAN+rVV10": -1.32, "rev-vdW-DF2": -1.03, "optB88-vdW": -1.28, "HSE06-D3(BJ)": -1.36, "ωB97M-V": -1.44, "spread": "0.41 eV (31%)"}, "vibrations": "calculated", "desorption": {"log10_prefactor_per_second_at_250_C": 17.4, "log10_rate_constant_per_second": {"r²SCAN+rVV10": [3.0, 5.7, 7.6], "rev-vdW-DF2": [6.4, 8.5, 9.9], "optB88-vdW": [3.5, 6.2, 8.0], "HSE06-D3(BJ)": [2.5, 5.4, 7.3], "ωB97M-V": [1.6, 4.6, 6.7], "spread": [4.8, 3.9, 3.2]}}}, "fastest_reaction_by_r²SCAN+rVV10_at_250_C": {"equation": "O–H* + HfCl₄ → O–HfCl₃* + HCl", "sort": "exchange of its Cl with the face's O–H", "lengths_at_its_top_Å": {"O–H, parting": 1.39, "H–Cl, forming": 1.43, "Hf–O, forming": 2.1}, "reaction_energy_with_the_by_product_in_the_gas_eV": {"r²SCAN+rVV10": -0.56, "rev-vdW-DF2": -0.43, "optB88-vdW": -0.59, "HSE06-D3(BJ)": -0.66, "ωB97M-V": -0.67, "spread": "0.24 eV (43%)"}, "desorption_barrier_of_the_by_product_eV": {"r²SCAN+rVV10": 0.5, "rev-vdW-DF2": 0.4, "optB88-vdW": 0.49, "HSE06-D3(BJ)": 0.43, "ωB97M-V": 0.49, "spread": "0.10 eV (20%)"}, "vibrations": "calculated", "log10_prefactor_per_second_at_250_C": 12.5}}}, "inhibitor_on_the_clean_surfaces": {"Co(0001)": {"cell": "0.84 nm², 64 atoms before the gas, 3×3 k-points and 540 eV", "whole_molecule": {"held_by": "1 bond between its C and the face's Co and 3 bonds between its O and the face's Co", "shortest_distances_Å": {"its C to the face's Co": 1.99, "its O to the face's Co": 2.01}, "its_most_stretched_bond": "C–O, by 14%", "bader_charge_of_the_bound_molecule_e": -0.57, "binding_energy_eV": {"r²SCAN+rVV10": -1.34, "rev-vdW-DF2": -1.03, "optB88-vdW": -1.06, "spread": "0.31 eV (23%)"}, "vibrations": "calculated", "desorption": {"log10_prefactor_per_second_at_250_C": 18.0, "log10_rate_constant_per_second": {"r²SCAN+rVV10": [3.0, 5.9, 7.8], "rev-vdW-DF2": [6.7, 8.9, 10.4], "optB88-vdW": [6.4, 8.6, 10.1], "spread": [3.7, 3.0, 2.6]}}}, "fastest_reaction_by_r²SCAN+rVV10_at_250_C": {"equation": "butanal → C₄H₇O* + H*, by C–H scission", "doubts": ["Some of these results are doubtful; see the notes after them."], "sort": "scission of one of its C–H bonds", "lengths_at_its_top_Å": {"C–H, parting": 1.49}, "bader_charge_of_the_gas's_atoms_at_its_end_e": -0.95, "vibrations": "calculated", "log10_prefactor_per_second_at_250_C": 13.0, "notes_on_the_results": {"doubts": ["By r²SCAN+rVV10 at 250 °C its H could return within a second, so its rate holds only if that H is carried off."]}}}, "SiO₂": {"cell": "1.45 nm², 101 atoms before the gas, 1×1 k-points and 540 eV", "whole_molecule": {"held_by": "2 hydrogen bonds between its O and the face's H", "shortest_distances_Å": {"its O to the face's H": 1.8}, "bader_charge_of_the_bound_molecule_e": 0.05, "binding_energy_eV": {"r²SCAN+rVV10": -1.19, "rev-vdW-DF2": -1.14, "optB88-vdW": -1.36, "HSE06-D3(BJ)": -1.23, "ωB97M-V": -1.19, "spread": "0.22 eV (18%)"}, "vibrations": "calculated", "desorption": {"log10_prefactor_per_second_at_250_C": 18.0, "log10_rate_constant_per_second": {"r²SCAN+rVV10": [5.1, 7.6, 9.2], "rev-vdW-DF2": [5.7, 8.1, 9.6], "optB88-vdW": [3.0, 5.9, 7.8], "HSE06-D3(BJ)": [4.6, 7.2, 8.9], "ωB97M-V": [5.1, 7.6, 9.2], "spread": [2.7, 2.2, 1.8]}}}, "fastest_reaction_by_r²SCAN+rVV10_at_250_C": {"equation": "O–H* + butanal → O–(butanal·H)*", "doubts": ["Some of these results are doubtful; see the notes after them."], "sort": "addition of the face's O–H across its C=O bond", "lengths_at_its_top_Å": {"O–H, parting": 1.63, "H–O, forming": 1.02, "C–O, forming": 2.07}, "bader_charge_of_the_gas's_atoms_at_its_end_e": -0.03, "vibrations": "calculated", "log10_prefactor_per_second_at_250_C": 12.4, "notes_on_the_results": {"doubts": ["By r²SCAN+rVV10 at 250 °C its product mostly falls back, so its rate rests on the assumed further step, and would be higher if that is quicker."]}}, "other_reactions": [{"equation": "butanal → C₄H₈O*, with new covalent bonds"}]}}, "inhibitor_layers": {"Co(0001)": {"form": "a layer of C₄H₇O from butanal, held by C–Co and O–Co bonds (butanal → C₄H₇O* + ½ H₂)", "molecules_in_the_cell": 9, "molecules_per_nm2": 6.1, "height_Å": 6.1, "bonds_to_the_face": {"C–Co": {"for_each_molecule": 1.8, "mean_Å": 2.03}, "O–Co": {"for_each_molecule": 1.7, "mean_Å": 2.11}}, "share_of_the_face_hidden_from_above": 1.0, "widest_opening_from_above_Å": 0.0, "widest_opening_with_one_missing_Å": 2.5, "energy_of_adding_the_first_eV": {"r²SCAN+rVV10": -1.0, "rev-vdW-DF2": -0.88, "optB88-vdW": -0.9, "spread": "0.12 eV (12%)"}, "loss_by_heat": {"equation": "C₄H₇O* → C₃H₇* + CO*", "doubts": ["Some of these results are doubtful; see the notes after them."], "reaction_energy_eV": {"r²SCAN+rVV10": 0.63, "rev-vdW-DF2": 0.26, "optB88-vdW": 0.33, "spread": "0.37 eV (59%)"}, "vibrations": "calculated and estimated", "log10_rate_of_crossing_its_top_per_molecule_per_second": {"r²SCAN+rVV10": [0.0, 2.5, 4.3], "rev-vdW-DF2": [4.1, 5.9, 7.1], "optB88-vdW": [3.5, 5.4, 6.6], "spread": [4.1, 3.4, 2.8]}, "notes_on_the_results": {"doubts": ["By r²SCAN+rVV10 at 250 °C its product mostly falls back, so its rate of crossing is an upper limit on its decomposing by this path.", "In C₄H₇O* → C₃H₇* + CO* nothing was followed to the gas. Its products lie where the path ended, which may be far above their lowest places. So the molecule may decompose nearly as fast as it crosses that top."]}}, "loss_by_H₂O": {"equation": "C₄H₇O* + H₂O → butanal + OH*", "doubts": ["Some of these results are doubtful; see the notes after them."], "reaction_energy_with_the_by_product_in_the_gas_eV": {"rev-vdW-DF2": 0.88, "optB88-vdW": 1.04}, "the_same_with_the_product_settled_to_a_lower_form_which_the_rates_do_not_use_eV": {"rev-vdW-DF2": 0.4, "optB88-vdW": 0.57}, "vibrations": "calculated", "log10_rate_per_molecule_per_second": {"r²SCAN+rVV10": [-12.5, -9.9, -8.0], "rev-vdW-DF2": [-13.3, -10.5, -8.6], "optB88-vdW": [-13.5, -10.6, -8.7], "spread": [1.0, 0.7, 0.7]}, "notes_on_the_results": {"doubts": ["A stretch of its way has no located saddle, and a higher one may lie there.", "This is of H₂O's binding. No bound state of the whole molecule was found.", "The layer is crowded, in that its weakest molecule gains 0.4 eV less than a lone one in r²SCAN+rVV10. Any one molecule's loss can relieve that, so a fast loss may only thin the layer."]}}}, "SiO₂": {"no_layer": "No layer was built, since by r²SCAN+rVV10 the whole molecule leaves within a second even at 100 °C, and no reaction that was found would leave a lasting product within an hour at 1 kPa and up to 400 °C."}}, "precursor_on_a_full_layer": {"Co(0001)": {"note": "These take the layer as given, though r²SCAN+rVV10 doesn't show it to stay at 150 or 250 or 350 °C.", "cell": "1.47 nm², with 220 atoms in the slab and its layer, 2×2 k-points and a cutoff of 540 eV", "not_searched": ["The products of scission of its Hf–Cl bond didn't keep their bonds as DFT relaxed them."], "whole_molecule": {"held_by": "no bond or hydrogen bond, going by distances", "shortest_distances_Å": {"its Hf to an inhibitor's H": 2.77}, "height_of_its_Hf_above_the_undisturbed_layer's_highest_heavy_atom_Å": 3.3, "bader_charge_of_the_bound_molecule_e": 0.0, "binding_energy_eV": {"r²SCAN+rVV10": -0.36, "rev-vdW-DF2": -0.3, "optB88-vdW": -0.47, "spread": "0.17 eV (47%)"}, "vibrations": "estimated", "desorption": {"log10_rate_constant_per_second": {"r²SCAN+rVV10": ["at once", "at once", "at once"], "rev-vdW-DF2": ["at once", "at once", "at once"], "optB88-vdW": [12.2, "at once", "at once"]}}}}}, "precursor_on_a_layer_with_one_molecule_missing": {"Co(0001)": {"note": "These take the layer as given, though r²SCAN+rVV10 doesn't show it to stay at 150 or 250 or 350 °C.", "cell": "1.47 nm², with 208 atoms in the slab and its layer, 2×2 k-points and a cutoff of 540 eV", "not_searched": ["The products of scission of its Hf–Cl bond didn't keep their bonds as DFT relaxed them."], "whole_molecule": {"held_by": "no bond or hydrogen bond, going by distances", "shortest_distances_Å": {"its Hf to an inhibitor's H": 3.21}, "height_of_its_Hf_above_the_undisturbed_layer's_highest_heavy_atom_Å": 3.0, "bader_charge_of_the_bound_molecule_e": 0.0, "binding_energy_eV": {"r²SCAN+rVV10": -0.36, "rev-vdW-DF2": -0.16, "optB88-vdW": -0.31, "spread": "0.20 eV (56%)"}, "vibrations": "estimated", "desorption": {"log10_rate_constant_per_second": {"r²SCAN+rVV10": ["at once", "at once", "at once"], "rev-vdW-DF2": ["at once", "at once", "at once"], "optB88-vdW": ["at once", "at once", "at once"]}}}, "notes_on_the_results": {"doubts": ["The search met a form of the layer that lies 0.16 eV below the one that it was given, and its energies count from that."]}}}, "comparison": {"about": "These are calculated steps on ideal slabs, and no forecast of whether or where a film grows, even where the methods agree. A rule that we built on such steps called 22 of 50 published cases of selective deposition rightly (44%), where always saying “no selectivity” gets 25. What follows comes from the same states as the rates above. The precursor's uptake is how often an empty site gains it for at least a second. Where the bound molecule stays that long, every collision is assumed to count, less any that a calculated saddle before that state turns back. Otherwise it's the collisions times the chance of its likeliest reaction that leaves its central atom there. It has a range where a product can fall back or carry that atom off, or where the whole molecule, if it ignored its neighbours, would fill most sites but leaves within a second, as the further step that uses that state up takes a second or no time. Where r²SCAN+rVV10 has a by-product leave within that second, its calculated exit is the further step, and gives no range. By our own criterion the inhibitor stays where a lone molecule takes the layer's form within 100 s at 100 Pa, and then can't return to the gas within a second. A form that loses an H to a metal, or an acidic one to a bare metallic nitride's N or a metal's adsorbed O (whose hop to the metal is assumed), stays instead unless it's over 0.2 eV uphill in free energy, with that H adsorbed or gone as H₂ at 0.1 Pa, and always where we lack the H's energy. The layer is then taken to be complete, unless heat removes one of its molecules, or takes one over the top of a scission on a metal (other than a β hydrogen's), within a second, which may only thin it, and the precursor then has no rate. Nor has it where a form that wouldn't last crosses such a top, or loses one of two fragments other than H, sooner than it returns to the gas. Otherwise, where no form stays the surface is taken to be clean, though a few molecules may still break there, and where only another form does, whose layer wasn't calculated, the precursor has no rate. A layer is full by our own cut-off on what a further molecule gains, and a missing molecule's site is as it was before the inhibitor came. Further bonds, cross-links and reactions of a molecule's leftover ligands are left out, and only a few sorts of loss were searched. A form that has given off a by-product is assumed not to return, though on a hydroxylated oxide it might, by taking a neighbouring OH's proton.", "the_inhibitor's_fate": {"Co(0001)": {"r²SCAN+rVV10": ["thins or decomposes", "thins or decomposes", "thins or decomposes"], "rev-vdW-DF2": ["thins or decomposes", "thins or decomposes", "thins or decomposes"], "optB88-vdW": ["thins or decomposes", "thins or decomposes", "thins or decomposes"]}, "SiO₂": {"r²SCAN+rVV10": ["reacts too slowly to stay", "reacts too slowly to stay", "reacts too slowly to stay"], "rev-vdW-DF2": ["reacts too slowly to stay", "reacts too slowly to stay", "reacts too slowly to stay"], "optB88-vdW": ["reacts too slowly to stay", "reacts too slowly to stay", "reacts too slowly to stay"], "HSE06-D3(BJ)": ["reacts too slowly to stay", "reacts too slowly to stay", "reacts too slowly to stay"], "ωB97M-V": ["reacts too slowly to stay", "reacts too slowly to stay", "reacts too slowly to stay"]}}, "log10_of_the_precursor's_uptake_on_Co(0001)_over_that_on_SiO₂": {"without the inhibitor": {"r²SCAN+rVV10": [0.0, 0.0, 0.0], "rev-vdW-DF2": [0.1, 0.4, "-1.3 to 1.0"], "optB88-vdW": [0.0, 0.0, "-2.0 to 0.1"], "spread": [0.1, 0.4, 2.0]}}, "at_250_C": {"the inhibitor": "By r²SCAN+rVV10, on Co(0001) the inhibitor thins or decomposes, and on SiO₂ it reacts too slowly to stay. On Co(0001) the layer's form lasts only if the H that it loses is carried off. On Co(0001) heat breaks up a better-held molecule of the layer in very roughly 10^-3 s (C₄H₇O* → C₃H₇* + CO*, +0.6 eV), though its fragments may rejoin. What that leaves can differ from the calculated gap.", "without the inhibitor": "By r²SCAN+rVV10, on Co(0001) the precursor binds by 2.2 eV and stays, and is assumed to be taken up at every collision, which is an upper limit, as any barrier on its way in is left out. On SiO₂ the precursor is taken up by reacting (O–H* + HfCl₄ → O–HfCl₃* + HCl), at about 10^4 s⁻¹. Its calculated uptake is within tenfold on the two by all 3 methods. It's over 1 s⁻¹ on both by all 3 methods."}}}